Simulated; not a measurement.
{"material": "amorphous SiO₂/largely crystalline HfO₂ with an oxide layer of 50% Hg and 50% Mo", "family": "dipole layers between amorphous silica and largely crystalline hafnia", "design": {"dopant": "Mo", "codopant": "Hg", "share": 50}, "added_cations_1e14_per_cm2": {"Hg": 3.63, "Mo": 3.63}, "method": "Learned potentials made this structure. NEP89 quenched the two films, and PET-MAD relaxed them, and then, with every mass set to 25 u, melted the middle of the stack at 5000 K, held it at 3200 K for 4.5 ps, cooled it to 1400 K in 9 ps and then to 100 K, and relaxed it. r²SCAN at 500 eV (PAW, Γ point, dipole correction) then relaxed it for up to 12 steps, towards 0.12 eV/Å. Atoms tagged 0 stayed where the potentials put them, and those tagged 2 moved as one body. The undoped stacks' and crystalline oxides' values were calculated beforehand in the DFT code, with the same PAW files. A threshold shift is the vacuum step of a blank, which is the same stack with a layer of HfO₂, less this stack's.", "check_against_measurements": "This method missed its check: for six elements, differences between mean shifts were 0.32 V off, where 0.25 was allowed and predicting no change gives 0.44. That supports a large change's direction, and not its size. The other quantities are unchecked. No measured shift was compared for Hg. No measured shift was compared for Mo.", "limits": "There is no silicon channel, gate metal or fixed charge, and the layer was put at the interface by hand. The potentials have no explicit long-range electrostatics. PET-MAD's energies favour large dipoles more than r²SCAN's do, so it probably exaggerates differences between layers. The slab's free faces can set its gap. The melt's height is fixed by an assumed volume for each oxide, which the added thickness mostly repeats.", "note": "This is one small glass. Its step scatters from glass to glass by 0.6 to 1.2 V, depending on the layer, so only the mean of many is a prediction. A state's shares are as the DFT code divides it among the atoms, and another division would give other shares.", "zero_of_the_shifts": "The blank only adds HfO₂ to HfO₂, which should shift nothing, yet its vacuum step lies 0.26 ± 0.05 V from that of the stack with no layer, for an unknown cause. So the zero of these shifts is unsure by about that much, and those from the blank were mostly more negative than the measured ones.", "threshold_shift_of_all_cells_V": {"mean": -0.669, "standard_error": 0.073, "cells": 98, "mean_from_the_stack_with_no_layer": -0.416}, "r2SCAN": {"vacuum_step_hafnia_less_silica_eV": -0.107, "slab_gap_eV": 0.999, "highest_filled_state_shares": {"Si": 0.0, "O": 0.95, "Hf": 0.04, "Hg": 0.0, "Mo": 0.0}, "lowest_empty_state_shares": {"Si": 0.0, "O": 0.43, "Hf": 0.01, "Hg": 0.43, "Mo": 0.13}, "threshold_shift_V": -1.311, "largest_force_left_eV_per_angstrom": 1.739, "dopants": {"Hg": {"effective_coordination_number": 2.86, "oxygen_bond_angstrom": 2.163, "share_of_its_oxygens_on_Si": 0.3, "share_of_its_oxygens_on_Hf": 0.1}, "Mo": {"effective_coordination_number": 3.89, "oxygen_bond_angstrom": 1.792, "share_of_its_oxygens_on_Si": 0.06, "share_of_its_oxygens_on_Hf": 0.44}}, "Si_O_Si_bridges": 46, "oxygens_on_one_Si": 4, "O_O_bonds": 0}, "structure_from_the_learned_potentials": {"cell_angstrom": [10.5, 10.5, 30.0], "elements": "Si O O Si Si Si Si O O Si Si O Si O O O O O O Si O O Si O O O O Si O Si O Si O O O O O O Si O O O Si O Si O Si Si O Si O Si Si O O Si O O O O O O O Si O Si O O O O O O O O O Hf Hf Hf O O O Hf O Hf O Hf O Hf Hf Hf O O O Hf O O Hf Hf O O Hf Hf O O O Hf O O Hf O O Hf O O O O O Hf Hf O O Hf O O Hf O O Hf Hf O O O O O O O O O O O Hf O O O O O O Hg O O Mo O Hg Mo Hg O O O O O O Mo O Mo O O Hg O", "tags": "000110000011010101110110011001011111011101001111100011011110010010101010121212222212222122112112112121211122111211212122112212222111211211211122111111111111111111111111", "positions_angstrom": [[0.76, 0.581, 5.934], [4.452, 4.374, 8.1], [8.65, 3.185, 6.823], [4.815, 4.555, 12.017], [8.549, 5.483, 9.791], [4.683, 7.5, 6.633], [5.706, 1.906, 6.026], [0.191, 9.733, 6.641], [2.17, 0.05, 5.282], [8.631, 1.666, 6.234], [4.628, 7.658, 11.913], [2.877, 5.712, 9.554], [9.533, 9.768, 7.783], [0.732, 5.74, 14.444], [4.379, 6.017, 6.021], [7.796, 4.525, 10.812], [1.183, 1.844, 6.859], [1.833, 0.105, 10.763], [0.94, 3.787, 12.662], [8.395, 0.878, 12.22], [5.341, 3.475, 5.762], [5.614, 10.099, 9.407], [7.834, 3.996, 12.326], [3.704, 10.429, 7.537], [3.813, 7.754, 7.989], [4.458, 0.153, 11.713], [9.496, 6.715, 10.186], [9.352, 4.511, 7.427], [2.787, 3.875, 6.123], [2.377, 3.247, 13.188], [4.206, 8.718, 5.643], [0.155, 5.172, 13.05], [10.25, 9.992, 9.203], [10.011, 6.689, 19.137], [8.308, 0.054, 13.595], [7.155, 0.435, 11.265], [7.197, 1.58, 5.484], [3.733, 8.006, 10.592], [3.369, 4.21, 9.279], [5.08, 6.116, 11.761], [8.646, 0.603, 7.476], [4.238, 3.85, 10.635], [1.56, 3.396, 7.071], [2.054, 3.38, 8.616], [2.995, 7.3, 9.347], [3.61, 4.325, 13.089], [0.368, 7.306, 10.76], [3.176, 0.942, 11.1], [0.744, 6.215, 11.89], [7.62, 7.162, 7.782], [9.89, 1.242, 5.241], [4.726, 0.668, 8.567], [5.821, 10.073, 11.035], [2.768, 2.01, 12.228], [8.622, 8.436, 7.779], [0.275, 10.164, 10.722], [7.29, 6.417, 9.193], [3.783, 1.452, 9.652], [6.224, 4.023, 12.694], [9.582, 4.357, 9.023], [0.354, 4.46, 6.792], [0.106, 8.733, 11.468], [4.675, 0.869, 5.307], [4.265, 4.461, 6.476], [9.818, 0.721, 11.462], [3.661, 10.243, 5.911], [1.405, 7.65, 9.53], [8.454, 5.859, 7.198], [4.727, 6.709, 19.0], [5.608, 1.663, 7.644], [8.278, 2.468, 12.525], [6.298, 7.531, 6.895], [2.31, 8.488, 20.849], [6.537, 1.504, 24.757], [9.995, 10.274, 19.129], [5.099, 1.503, 23.231], [6.073, 1.571, 19.455], [10.354, 4.998, 23.227], [6.211, 10.252, 22.944], [8.982, 4.997, 24.695], [3.685, 6.758, 22.752], [10.349, 1.502, 23.228], [2.307, 5.02, 20.88], [5.096, 8.504, 23.237], [3.683, 10.256, 22.749], [7.684, 10.251, 24.329], [8.943, 3.242, 22.744], [3.388, 6.746, 20.58], [7.687, 6.75, 24.329], [7.688, 3.247, 24.327], [2.002, 3.23, 19.175], [5.569, 8.507, 17.376], [3.726, 8.508, 24.709], [0.851, 5.003, 19.357], [4.792, 3.287, 19.28], [8.937, 6.752, 22.744], [3.358, 10.234, 20.588], [8.68, 10.273, 20.599], [1.285, 8.503, 24.756], [10.114, 4.981, 21.088], [2.434, 6.752, 24.334], [8.718, 3.259, 20.588], [6.22, 3.251, 22.936], [9.913, 3.258, 15.347], [4.682, 10.216, 19.008], [3.365, 3.243, 20.647], [0.97, 3.25, 22.936], [6.543, 4.998, 24.757], [0.829, 1.483, 19.365], [5.834, 10.18, 15.368], [3.322, 10.446, 16.428], [2.436, 3.25, 24.33], [0.93, 1.835, 17.175], [10.106, 8.491, 21.061], [0.963, 6.752, 22.943], [4.843, 8.491, 21.061], [0.961, 10.253, 22.943], [8.699, 6.743, 20.609], [2.432, 10.254, 24.333], [8.978, 8.502, 24.699], [7.586, 4.982, 20.876], [6.132, 8.502, 19.496], [3.727, 1.503, 24.705], [3.692, 3.249, 22.748], [6.088, 4.973, 19.476], [6.212, 6.753, 22.945], [1.29, 5.0, 24.756], [10.348, 8.503, 23.229], [5.103, 5.0, 23.232], [10.021, 3.257, 19.104], [10.106, 1.511, 21.079], [5.81, 5.077, 17.295], [8.934, 10.253, 22.742], [4.846, 5.097, 21.11], [7.582, 1.538, 20.861], [6.538, 8.502, 24.759], [4.835, 1.42, 21.082], [7.165, 10.261, 19.129], [1.285, 1.506, 24.758], [2.295, 1.461, 20.883], [0.804, 8.481, 19.325], [9.016, 4.924, 13.008], [3.731, 5.001, 24.701], [8.977, 1.497, 24.702], [1.998, 6.741, 19.085], [2.238, 2.934, 14.78], [7.604, 8.512, 20.909], [7.206, 8.696, 14.445], [3.932, 7.995, 13.305], [9.473, 10.448, 16.136], [10.264, 8.93, 15.768], [1.046, 4.664, 17.168], [6.895, 3.47, 16.349], [5.108, 6.729, 16.802], [8.039, 1.473, 15.296], [0.591, 8.366, 17.245], [3.482, 6.58, 16.352], [7.257, 3.264, 19.034], [7.206, 6.773, 19.133], [5.939, 6.917, 15.281], [5.54, 1.49, 17.367], [0.935, 3.244, 16.136], [8.994, 7.772, 15.207], [4.931, 10.362, 16.898], [1.969, 10.24, 19.081], [5.985, 8.596, 11.714], [2.305, 7.028, 14.047], [0.959, 9.1, 14.521]]}, "structure_after_r2SCAN": {"cell_angstrom": [10.5, 10.5, 30.0], "elements": "Si O O Si Si Si Si O O Si Si O Si O O O O O O Si O O Si O O O O Si O Si O Si O O O O O O Si O O O Si O Si O Si Si O Si O Si Si O O Si O O O O O O O Si O Si O O O O O O O O O Hf Hf Hf O O O Hf O Hf O Hf O Hf Hf Hf O O O Hf O O Hf Hf O O Hf Hf O O O Hf O O Hf O O Hf O O O O O Hf Hf O O Hf O O Hf O O Hf Hf O O O O O O O O O O O Hf O O O O O O Hg O O Mo O Hg Mo Hg O O O O O O Mo O Mo O O Hg O", "tags": "000110000011010101110110011001011111011101001111100011011110010010101010121212222212222122112112112121211122111211212122112212222111211211211122111111111111111111111111", "positions_angstrom": [[0.76, 0.581, 5.934], [4.452, 4.374, 8.1], [8.65, 3.185, 6.823], [4.891, 4.565, 11.955], [8.598, 5.486, 9.81], [4.683, 7.5, 6.633], [5.706, 1.906, 6.026], [0.191, 9.733, 6.641], [2.17, 0.05, 5.282], [8.631, 1.666, 6.234], [4.733, 7.616, 11.888], [2.871, 5.711, 9.567], [9.533, 9.768, 7.783], [0.828, 5.553, 14.496], [4.379, 6.017, 6.021], [7.896, 4.529, 10.876], [1.183, 1.844, 6.859], [1.825, 0.139, 10.773], [0.972, 3.857, 12.513], [8.441, 0.889, 12.205], [5.341, 3.475, 5.762], [5.633, 10.135, 9.428], [7.88, 3.979, 12.376], [3.704, 10.429, 7.537], [3.813, 7.754, 7.989], [4.43, 0.128, 11.73], [9.568, 6.686, 10.231], [9.352, 4.511, 7.427], [2.787, 3.875, 6.123], [2.409, 3.341, 13.072], [4.206, 8.718, 5.643], [0.19, 5.192, 13.055], [10.281, 9.98, 9.177], [10.55, 7.045, 19.191], [8.591, -0.057, 13.508], [7.114, 0.494, 11.361], [7.197, 1.58, 5.484], [3.797, 7.977, 10.604], [3.371, 4.211, 9.272], [5.244, 6.098, 11.66], [8.646, 0.603, 7.476], [4.284, 3.85, 10.601], [1.56, 3.396, 7.071], [2.054, 3.38, 8.616], [3.02, 7.302, 9.368], [3.634, 4.415, 12.995], [0.382, 7.37, 10.827], [3.182, 0.948, 11.094], [0.735, 6.372, 12.056], [7.62, 7.162, 7.782], [9.89, 1.242, 5.241], [4.726, 0.668, 8.567], [5.816, 10.098, 11.053], [2.803, 2.052, 12.206], [8.622, 8.436, 7.779], [0.271, 10.217, 10.689], [7.342, 6.427, 9.217], [3.788, 1.452, 9.651], [6.259, 3.998, 12.689], [9.582, 4.357, 9.023], [0.354, 4.46, 6.792], [0.05, 8.811, 11.471], [4.675, 0.869, 5.307], [4.265, 4.461, 6.476], [9.799, 0.835, 11.326], [3.661, 10.243, 5.911], [1.446, 7.687, 9.622], [8.454, 5.859, 7.198], [5.27, 7.044, 18.972], [5.608, 1.663, 7.644], [8.292, 2.445, 12.643], [6.298, 7.531, 6.895], [2.822, 8.865, 20.891], [7.062, 1.868, 24.796], [10.545, 10.655, 19.176], [5.624, 1.867, 23.27], [6.603, 1.901, 19.487], [10.879, 5.362, 23.266], [6.736, 10.616, 22.984], [9.506, 5.361, 24.734], [4.21, 7.122, 22.791], [10.874, 1.866, 23.267], [2.816, 5.378, 20.922], [5.621, 8.868, 23.276], [4.208, 10.62, 22.788], [8.209, 10.615, 24.368], [9.468, 3.607, 22.783], [3.911, 7.114, 20.639], [8.212, 7.114, 24.369], [8.212, 3.612, 24.366], [2.547, 3.605, 19.174], [5.991, 8.89, 17.346], [4.25, 8.872, 24.748], [1.392, 5.378, 19.43], [5.372, 3.639, 19.32], [9.462, 7.117, 22.784], [3.89, 10.619, 20.665], [9.211, 10.632, 20.65], [1.81, 8.867, 24.795], [10.629, 5.325, 21.106], [2.959, 7.117, 24.373], [9.277, 3.632, 20.675], [6.745, 3.615, 22.975], [9.79, 3.525, 15.66], [5.242, 10.699, 19.016], [3.911, 3.612, 20.696], [1.495, 3.614, 22.975], [7.067, 5.363, 24.796], [1.378, 1.852, 19.429], [6.259, 10.641, 15.312], [3.842, 10.923, 16.544], [2.961, 3.614, 24.37], [1.322, 2.325, 17.161], [10.6, 8.865, 21.076], [1.488, 7.116, 22.982], [5.349, 8.867, 21.025], [1.486, 10.618, 22.982], [9.218, 7.108, 20.666], [2.957, 10.618, 24.372], [9.502, 8.866, 24.739], [8.082, 5.331, 20.882], [6.683, 8.863, 19.506], [4.252, 1.867, 24.745], [4.217, 3.613, 22.787], [6.607, 5.37, 19.503], [6.737, 7.117, 22.985], [1.815, 5.364, 24.796], [10.873, 8.867, 23.268], [5.628, 5.364, 23.272], [10.517, 3.647, 19.101], [10.62, 1.905, 21.091], [6.537, 5.44, 17.278], [9.458, 10.617, 22.782], [5.343, 5.479, 21.11], [8.085, 1.923, 20.857], [7.062, 8.866, 24.798], [5.336, 1.77, 21.102], [7.737, 10.596, 19.125], [1.809, 1.87, 24.797], [2.802, 1.847, 20.929], [1.346, 8.854, 19.391], [9.06, 4.91, 13.089], [4.256, 5.365, 24.74], [9.502, 1.861, 24.741], [2.545, 7.099, 19.12], [2.196, 3.08, 14.678], [8.093, 8.879, 20.944], [7.44, 8.862, 14.248], [4.091, 7.85, 13.322], [10.427, 11.045, 16.066], [10.795, 9.257, 15.852], [1.435, 4.988, 17.091], [8.385, 3.821, 17.048], [5.678, 6.998, 16.819], [8.571, 1.268, 15.429], [1.182, 8.736, 17.296], [4.071, 6.711, 16.391], [7.856, 3.647, 19.024], [7.752, 7.154, 19.147], [6.469, 7.307, 15.242], [6.352, 1.831, 17.32], [1.108, 3.63, 16.102], [9.283, 8.312, 15.683], [5.453, 10.738, 16.95], [2.528, 10.628, 19.122], [6.039, 8.617, 11.691], [2.512, 6.858, 14.166], [1.331, 8.948, 14.444]]}, "run_times": ["melt and quench of 2 cells with the learned potential PET-MAD, 64 runs (168 atoms): 3,523 to 6,731 s each on 4 vCPUs (AMD EPYC, Intel Xeon).", "r²SCAN relaxation, 121 runs (168 atoms): 166 to 1,417 s each on 16 vCPUs (AMD EPYC, Intel Xeon).", "HSE06 single point, 3 runs (168 atoms): 482 to 1,076 s each on 16 vCPUs (AMD EPYC, Intel Xeon)."]}